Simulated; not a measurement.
{"formula": "MnPt2Ga2", "space_group": "Pmmn", "property": "magnetocrystalline anisotropy and orbital moments", "method": {"name": "r²SCAN with spin–orbit coupling, in the projected form, by second variation, summed by tetrahedra", "program": "dft", "known_error": "On 20 ferromagnetic metals in our tests, given their measured structures and orders, it had the measured easy direction for 16 and the anisotropy constant within a factor of two for 10, but another order can reverse its sign. r²SCAN has no unique form for spins that can tilt. On 60 random magnets with small cells, in the DFT code but with smearing, older PAW data and coarser k-meshes, the spin–orbit part in its multicollinear form, which we trust less, differed from the projected form's by a median of 21%, and had the other sign for 6. In the projected form, second variation came within 10% of self-consistent runs for 56 of the 58 of those that had both."}, "notes": ["The anisotropy field is 2K/M, the magnetic hardness is √(K/μ₀M²), and the bound on the energy product is for a coercivity as large as that field.", "With so heavy an element, second variation can be a third off a self-consistent result.", "The anisotropy is for 0 K, and includes the dipolar energy. We haven't tested the orbital moments against measurements.", "An element's sites are numbered as they come in the structure.", "The remaining notes are on the crystal's structure and ground state.", "r²SCAN can give a metal moments that are too large, or that the real one lacks, and can choose the wrong order."], "structure": {"origin_choice": 2, "cell": {"a": 4.05, "b": 4.238, "c": 9.553}, "sites": [["Mn", "2a", 0.25, 0.25, 0.1838], ["Pt", "2b", 0.25, 0.75, 0.3429], ["Pt", "2b", 0.25, 0.75, 1], ["Ga", "2a", 0.25, 0.25, 0.4912], ["Ga", "2a", 0.25, 0.25, 0.8226]], "relaxed_in": "r²SCAN", "starting_structure": "a calculated one from the Alexandria database"}, "values": {"anisotropy_constant_MJ_per_m3": 3.24, "anisotropy_energy_meV_per_magnetic_atom": 1.7, "easy_axis": "a", "hard_axis": "c", "direction_is_clear_of_the_k_point_error": true, "anisotropy_field_T": 13, "magnetic_hardness_parameter": 3.27, "bound_on_the_energy_product_kJ_per_m3": 76, "spin_magnetisation_T": 0.62, "orbital_moments_μB": {"spins along a": {"Mn": 0.02, "Pt1": 0.01, "Pt2": 0.03, "Ga1": -0.006}, "spins along b": {"Mn": 0.021, "Pt1": 0.01, "Pt2": 0.028, "Ga1": -0.004}}}, "ground_state": {"method": "r²SCAN", "program": "dft", "energy_above_hull_meV_per_atom": 51, "magnetic_order": "ferromagnetic"}, "notes_on_the_results": {"notes": ["Spin–orbit coupling is added to the collinear state by second variation. In r²SCAN the spin moments within atomic spheres are Mn 4.03, Pt1 0.06, Pt2 0.22 μB.", "The easiest direction is a. Spins along b cost 1.66 meV per magnetic atom more, and along c, the hardest, 2.36. The barrier between the first two is K = 3.24 MJ/m³, to within about 0.26 from the k-points and how they are summed.", "In meV per magnetic atom, the energy along b less that along a is made of +1.69 from spin–orbit coupling in second variation with smearing, −0.03 from removing the smearing and +0.00 from the dipolar fields between the atoms (without a sample's shape). Half the change in each element's spin–orbit energy is Mn −0.02, Pt +1.63, Ga −0.01. That splits what two elements cause together equally between them, and would add up to the first part if second order were exact.", "Orbital moments are means over a site's atoms, projected on orthogonalised (Löwdin) atomic orbitals, in second variation, and positive where parallel to the atom's spin.", "The dipolar part is summed over the spin density of the run without spin–orbit coupling. It leaves out each atom's field on itself, taking an atom to be all the points that lie nearest to it. With touching spheres as the atoms, it would be +0.01 meV per magnetic atom, in place of +0.00.", "In its projected form, r²SCAN sees the spin density only along the direction that is being tested, so a tilt of the spins away from that direction has no exchange field.", "The finest k-mesh has 8,748 points. The directions' energies are summed on it by tetrahedra, which have no smearing but converge more slowly with the k-mesh. The density, the spin and orbital moments and the elements' shares have a Gaussian smearing of 0.1 eV. The PAW data and the cutoff, of 627 eV, are the defaults of the DFT code."]}, "run_times": {"this_property": ["r²SCAN single point (10 atoms, 324 k-points, spin-polarised): 46 s on 8 vCPUs (Intel Xeon).", "NumPy and SciPy, dipolar sum over the spin density: 7 s on 8 vCPUs (Intel Xeon).", "r²SCAN single point with force-theorem magnetic anisotropy, continued from the converged state, 2 runs (10 atoms, 324 k-points, spin-polarised): 4.9 min (2,592-point k-mesh for the non-self-consistent bands) and 12 min (8,748-point k-mesh for the non-self-consistent bands) on 8 vCPUs (Intel Xeon).", "Together these used 2.4 vCPU-hours."]}}